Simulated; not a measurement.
{"formula": "Fe4RuIr3", "space_group": "I4/mmm", "property": "plasma frequency and Fermi velocity", "method": {"name": "r²SCAN", "program": "The DFT code and BoltzTraP2 26.3.1", "known_error": "In our tests on 28 metals, its plasma frequencies missed the measured ones by 13% in the median and were mostly too high, most of all in the magnets Fe and FeSn, at 1.7 and 2.6 times the measured."}, "notes": ["BoltzTraP2 interpolated the bands from 654 irreducible k-points. The sums over the Fermi surface are at 300 K, without spin–orbit coupling. The plasma frequency is Drude's, unscreened. All electrons are taken to have one mean free path λ, which isn't calculated. Correlations that make electrons heavier are left out.", "These are the figures of the magnetic order that is given, and can change much with that order.", "The remaining notes are on the crystal's structure and ground state.", "r²SCAN puts the magnetic metals Cr, Fe and Co too low in energy beside many of their compounds, so one that has been made can seem unstable, most of all where that element is among its competing phases.", "r²SCAN can give a metal moments that are too large, or that the real one lacks, and can choose the wrong order."], "caution": "The crystal's structure or ground state is in some doubt; see the notes after the results.", "values": {"plasma_frequency_eV": 3.37, "rms_fermi_velocity_1e5_m_per_s": 4.43, "resistivity_times_mean_free_path_1e-16_ohm_m2": 19.8, "lowest_plasma_frequency_eV": 3.03, "highest_plasma_frequency_eV": 3.53, "resistivity_times_mean_free_path_along_best_axis_1e-16_ohm_m2": 18.0, "resistivity_times_mean_free_path_along_worst_axis_1e-16_ohm_m2": 25.1}, "structure": {"cell": {"a": 4.215, "c": 11.933}, "sites": [["Fe", "8g", 0, 0.5, 0.1236], ["Ru", "2a", 0, 0, 0], ["Ir", "2b", 0, 0, 0.5], ["Ir", "4e", 0, 0, 0.25]], "relaxed_in": "r²SCAN", "starting_structure": "a calculated one from the Alexandria database"}, "ground_state": {"method": "r²SCAN", "program": "dft", "energy_above_hull_meV_per_atom": 7, "magnetic_order": "antiferromagnetic"}, "notes_on_the_results": {"notes": ["The plasma frequency is 3.53 eV in the ab plane and 3.03 along c, with a root mean square of 3.37. On their own k-mesh, these sums have 0.29 states per eV and atom at the Fermi level.", "The resistivity times λ is 18.0 × 10⁻¹⁶ Ω m² in the ab plane and 25.1 along c, with a harmonic mean of 19.8.", "The remaining notes are on the crystal's structure and ground state.", "The crystal's relaxation moved far from the starting structure."]}, "run_times": {"this_property": ["r²SCAN single point with band energies, 8 runs (16 atoms, 432 k-points, spin-polarised): from 44 s (bands at 320 k-points) to 96 s (bands at 327 k-points) on 16 vCPUs, summing to 8.4 min.", "BoltzTraP2, band interpolation and Boltzmann transport, 4 runs (16 atoms, 24 bands): from 11 s (50 irreducible k-points) to 18 s (654 irreducible k-points) on 4 vCPUs (AMD EPYC), summing to 54 s.", "Together these used 2.3 vCPU-hours."]}}